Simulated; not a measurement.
{"formula": "CaIn2P2", "space_group": "P6_3/mmc", "property": "surface energy and band edges", "of": {"face": "(0 0 0 1)", "termination": "In, with P at 1.18 Å beneath it as cut"}, "method": {"name": "r²SCAN on a slab, with HSE06 for the band edges that are marked so", "program": "dft", "known_error": "In our tests on ten faces, ionisation energies were on average 0.4 eV off in HSE06 and 0.8 in r²SCAN, and up to 1.1 and 1.7 too low (MgO), and seven faces' affinities 0.3 and 0.4 eV off on average, and up to 0.9 and 1.2; the surface energy is untested."}, "notes": ["The band edges are the crystal's own, and leave out the face's states in the gap.", "The cut breaks 7.0 In–In (2.79 Å) bonds per nm², for the two new faces together.", "The slab is bare and stoichiometric. A learned potential (PET-OMat) chose its cut and starting positions, from which r²SCAN relaxed it, with its middle held. A reconstruction may have been missed."], "structure": {"cell": {"a": 4.048, "c": 17.479}, "sites": [["Ca", "2a", 0, 0, 0], ["In", "4f", "1/3", "2/3", 0.1701], ["P", "4f", "1/3", "2/3", 0.6027]], "relaxed_in": "r²SCAN", "starting_structure": "a measured one from the Crystallography Open Database", "slab": {"atoms": 40, "thickness_A": 35.0, "surface_cell": {"a": 4.05, "b": 7.01, "gamma": 90.0}}}, "values": {"surface_energy_J_per_m2": 1.03, "ionisation_energy_eV": 4.35, "electron_affinity_eV": 3.52, "ionisation_energy_hse06_eV": 4.45, "electron_affinity_hse06_eV": 3.33, "gap_at_face_eV": 0.31, "empty_surface_states_below_conduction_bottom_eV": 0.52, "tensile_surface_stress_averaged_over_directions_N_per_m": -1.0, "outer_atoms_move_out_from_slab_middle_A": {"In": {"least": -0.54, "greatest": 0.6}}}, "ground_state": {"method": "r²SCAN", "program": "dft", "energy_above_hull_meV_per_atom": 0, "magnetic_order": "none"}, "notes_on_the_results": {"notes": ["Relaxing doubles the face's cell.", "The remaining notes are on the crystal's structure and ground state.", "At its size, the gap in r²SCAN is typically 20 to 40% too narrow, by our tests, and can be under half the real one."]}, "run_times": {"this_property": ["The learned potential PET-OMat, first guess at the structure, which DFT may not use (10 atoms): 13 s on 4 vCPUs (AMD EPYC).", "The learned potential PET-OMat, screening and relaxations of candidate slabs, 3 runs (at most 128 atoms): from 29 s (1 face) to 6.9 min (15 faces) on 16 vCPUs (AMD EPYC), summing to 9.3 min.", "r²SCAN relaxation in a fixed cell, 2 runs (30 atoms, cell with vacuum): 73 s (27 k-points, 4 steps) and 4.0 min (12 k-points, 6 steps) on 4 vCPUs.", "r²SCAN single point (30 atoms, 56 k-points, cell with vacuum): 4 s on one H100 GPU.", "r²SCAN single point, 2 runs: 47 s (10 atoms, 1,064 k-points) and 1.9 min (20 atoms, 532 k-points) on 4 vCPUs.", "r²SCAN relaxation in a fixed cell, 6 runs (cell with vacuum): from 24 s (20 atoms, 24 k-points, 6 steps) to 3.9 min (100 atoms, 15 k-points, 6 steps) on 16 vCPUs (AMD EPYC), summing to 8.8 min.", "r²SCAN single point, 7 runs (cell with vacuum): from 32 s (60 atoms, 6 k-points) to 5.3 min (100 atoms, 28 k-points) on 16 vCPUs (AMD EPYC), summing to 16 min.", "r²SCAN single point, 5 runs: from 22 s (20 atoms, 12 k-points, cell with vacuum) to 42 s (30 atoms, 10 k-points, cell with vacuum) on 4 vCPUs (AMD EPYC), summing to 2.8 min.", "HSE06 single point with band energies (10 atoms, 98 k-points, bands at 3 k-points): 22 s on 16 vCPUs (AMD EPYC).", "r²SCAN single point with band energies (10 atoms, 98 k-points, bands at 1 k-point): 9 s on 4 vCPUs (AMD EPYC).", "r²SCAN single point with band energies (40 atoms, 28 k-points, bands at 26 k-points, cell with vacuum): 66 s on 16 vCPUs (AMD EPYC).", "HSE06 single point, 3 runs (cell with vacuum): from 36 s (20 atoms, 12 k-points) to 10 min (60 atoms, 6 k-points) on 16 vCPUs (AMD EPYC), summing to 12 min.", "Together these used 14 vCPU-hours and 4 s of an H100.", "These runs were for 4 cuts of its faces together."]}}